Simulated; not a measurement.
{"formula": "BiScCr2O6", "space_group": "R3", "property": "band gap", "method": {"name": "HSE06, without phonons or spin–orbit coupling, but for the values that name the coupling", "program": "dft", "known_error": "In our tests on 44 magnetic insulators of 3d metals, HSE06 missed the measured gap, mostly an edge of absorption, by 0.7 eV on average, and was usually too wide."}, "notes": ["Whether the gap is direct is judged in the zone of the magnetic cell, which is twice as large as the crystal's primitive cell and folds its bands.", "Excitations within a partly filled d shell can absorb light far below this gap.", "That is with the moments along c, and is only an estimate, since a magnet's band edges may be other states in the two methods.", "The remaining notes are on the crystal's structure and ground state.", "r²SCAN+U can choose the wrong magnetic order, or give one to a crystal that really has none."], "values": {"band_gap_eV": 3.7, "gap_type": "direct", "least_direct_gap_eV": 3.7, "band_gap_with_spin_orbit_eV": 3.54, "sizes_of_the_largest_moments_within_atomic_spheres_μB": {"Cr": 2.46}}, "structure": {"cell": {"a": 5.352, "c": 13.627}, "sites": [["Bi", "3a", 0, 0, 0], ["Sc", "3a", 0, 0, 0.4844], ["Cr", "3a", 0, 0, 0.2731], ["Cr", "3a", 0, 0, 0.7761], ["O", "9b", 0.0139, 0.6294, 0.5331], ["O", "9b", 0.0201, 0.4318, 0.0361]], "relaxed_in": "r²SCAN+U (U = 1 eV on Cr)", "starting_structure": "a calculated one from the Alexandria database"}, "ground_state": {"method": "r²SCAN+U", "program": "dft", "energy_above_hull_meV_per_atom": 71, "band_gap_eV": 2.64, "band_gap_with_spin_orbit_eV": 2.49, "magnetic_order": "antiferromagnetic"}, "notes_on_the_results": {"notes": ["The gap with spin–orbit coupling is HSE06's, less the 0.16 eV that the coupling takes from the gap in r²SCAN+U on this structure."]}, "run_times": {"this_property": ["HSE06 single point with band energies (20 atoms, 32 k-points, bands at 1 k-point, spin-polarised): 62 s on 16 vCPUs (AMD EPYC)."]}}